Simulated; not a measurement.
{"formula": "Sr3Au2In3", "space_group": "Cmcm", "property": "Bader charges", "method": {"name": "r²SCAN, with Bader's analysis of the density", "program": "our DFT code", "known_error": "In our tests on over 100 crystals, our DFT code's and VASP's mean charges of an element differed by 0.01 e in the median, and by about 0.3 e at most, in perchlorates, where our DFT code's match a calculation with all the electrons."}, "notes": ["Sites are numbered by element in the order of the structure's list, and are given only where an element's atoms differ by 0.05 e or more.", "A Bader charge is not an oxidation state: in a salt it's usually smaller, and in an alloy it also counts how the atoms share the space.", "Our own script averages the atoms' charges, and gives any maximum of the density on a bond between two like atoms of a non-metal or metalloid to those atoms.", "Electrons between the atoms, as in an electride, count as an atom's unless the density has a maximum there.", "The values leave out spin–orbit coupling."], "values": {"mean_charges_e": {"Sr": 1.35, "Au": -1.39, "In": -0.42}, "charges_of_unlike_sites_e": {"In1": -0.93, "In2": -0.17}, "mean_basin_volumes_Å3": {"Sr": 21.3, "Au": 33.7, "In": 33.0}}, "structure": {"cell": {"a": 4.868, "b": 11.341, "c": 16.677}, "sites": [["Sr", "4c", 0, 0.1366, 0.25], ["Sr", "8f", 0, 0.4215, 0.1086], ["Au", "8f", 0, 0.2894, 0.6058], ["In", "4c", 0, 0.8399, 0.25], ["In", "8f", 0, 0.133, 0.0367]], "relaxed_in": "r²SCAN", "starting_structure": "a calculated one from the Alexandria database"}, "ground_state": {"method": "r²SCAN", "program": "our DFT code", "energy_above_hull_meV_per_atom": 52, "magnetic_order": "none"}, "run_times": {"this_property": ["Our DFT code, r²SCAN single point with Bader charges (16 atoms, 240 k-points): 35 s on 16 vCPUs (Intel Xeon)."]}}